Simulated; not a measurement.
{"formula": "CsScP2Se2S5", "space_group": "C2", "property": "relaxed structure and formation energy", "method": {"name": "r²SCAN+rVV10", "program": "dft"}, "notes": ["A learned potential took the relaxation's first steps, and DFT finished it. No distortion of lower symmetry was looked for, except any that an order of spins or orbitals brings, so the crystal may be unstable against one.", "The hull is built from a list of measured and predicted phases of these elements, in the same method. Most of those were relaxed by a learned potential and then loosely by DFT, which in a few left the potential's cell as it was.", "In our tests the cohesive energies of 22 transition metals missed by 0.4 eV per atom on average, and a compound carries its elements' errors in proportion.", "A label such as S1 counts that element's sites, in the structure's order.", "Our list of phases has no other structure of this formula, so none was compared.", "The gap in r²SCAN+rVV10 is typically 20 to 30% too narrow, by our tests."], "structure": {"cell": {"a": 8.818, "b": 10.096, "c": 6.654, "beta": 97.16}, "sites": [["Cs", "2a", 0, 0, 0], ["Sc", "2b", 0, 0.6124, 0.5], ["P", "4c", 0.1932, 0.2518, 0.5869], ["Se", "4c", 0.1203, 0.4193, 0.7561], ["S", "2b", 0, 0.1243, 0.5], ["S", "4c", 0.1723, 0.6344, 0.2179], ["S", "4c", 0.2005, 0.7829, 0.6602]], "relaxed_in": "r²SCAN+rVV10", "before_relaxation": {"source": "a calculated one from the Open Quantum Materials Database", "space_group": "C2", "cell": {"a": 8.883, "b": 10.261, "c": 6.96, "beta": 97.93}, "sites": [["Cs", "2a", 0, 0, 0], ["Sc", "2b", 0, 0.5897, 0.5], ["P", "4c", 0.1957, 0.2303, 0.5803], ["Se", "4c", 0.1273, 0.3986, 0.7442], ["S", "2b", 0, 0.1064, 0.5], ["S", "4c", 0.1707, 0.6119, 0.2324], ["S", "4c", 0.201, 0.758, 0.6577]]}}, "values": {"formation_energy_eV_per_atom": -0.948, "energy_above_hull_meV_per_atom": 6, "cohesive_energy_eV_per_atom": 3.94, "band_gap_eV": 1.96, "gap_is_direct": true, "least_direct_gap_eV": 1.96, "density_g_per_cm3": 3.15, "volume_Å3_per_atom": 26.71, "magnetic_order": "none", "dimensions_of_bonding": 3, "is_polar": true, "nearest_neighbours_Å": {"P–S": 2.02, "P–Se": 2.17, "Sc–S": 2.57, "Cs–S": 3.56}, "neighbours": {"Cs": "10 S at 3.56 to 4.33 Å and 2 Se at 3.63 Å [2 more S at 5.03 Å]", "Sc": "4 S (2 at 2.57 and 2 at 2.60 Å) and 2 Se at 2.72 Å [ScS₄Se₂ octahedron, angles 79 to 107°]", "P": "3 S (1 at 2.02, 1 at 2.03 and 1 at 2.16 Å) and 1 Se at 2.17 Å", "Se": "1 P at 2.17 Å, 1 Sc at 2.72 Å (P–Se–Sc 111°) and 1 Cs at 3.63 Å", "S1": "2 P at 2.16 Å (107° apart) and 2 Cs at 3.56 Å", "S2 and S3": "1 P at 2.02 to 2.03 Å, 1 Sc at 2.57 to 2.60 Å (P–S–Sc 86°) and 2 Cs (1 at 3.65 to 3.75 and 1 at 4.18 to 4.33 Å)"}, "shortest_distances_of_other_pairs_Å": {"Cs–P": 4.25}, "lowest_mixture_of_other_formulas": [{"formula": "CsScP2S7", "space_group": "C2", "share_of_atoms": 0.714, "formation_energy_eV_per_atom": -1.016, "structure_is_from": "OQMD"}, {"formula": "CsScP2Se7", "space_group": "C2", "share_of_atoms": 0.286, "formation_energy_eV_per_atom": -0.802, "structure_is_from": "OQMD"}], "energy_above_that_mixture_meV_per_atom": 6}, "notes_on_the_results": {"notes": ["Through its 2 Se and 4 S, Sc shares edges with 2 P, and corners with 2 P. Through its 1 Se and 3 S, P shares an edge with 1 Sc, and corners with 1 Sc and 1 P (P–S–P 107°). That count leaves out Cs.", "The formation energy is relative to bcc Cs, hcp Sc (ferromagnetic in r²SCAN+rVV10, unlike the real metal; the moments lower that metal by about 40 meV per Sc atom), black P (measured enthalpies usually start from red P or else from white P, which lies higher), trigonal Se and orthorhombic S₈.", "No moments survive from a start with parallel spins.", "The band gap is direct, at Γ."], "on_the_method": {"known_error": "On compounds with a large volume per atom in our tests, it missed measured formation enthalpies by 0.06 eV per atom and volumes by 1.7% on average. Its competing phases and elements may have used any of our builds. Put on one zero, their energies agreed within 0.13 meV per atom in nine of ten, but about one magnetic run in fifty ended in another state."}}, "run_times": {"relaxation_and_ground_state": ["The learned potential PET-MAD, first guess at the structure, which DFT may not use (11 atoms): 12 s on 4 vCPUs (AMD EPYC).", "r²SCAN+rVV10 single point (11 atoms, 36 k-points, spin-polarised): 43 s on 4 vCPUs (Intel Xeon).", "r²SCAN+rVV10 single point (11 atoms, 144 k-points): 14 s on 16 vCPUs (Intel Xeon).", "r²SCAN+rVV10 relaxation (11 atoms, 36 k-points, 9 steps): 14 s on 16 vCPUs (Intel Xeon).", "r²SCAN+rVV10 single point with band energies (11 atoms, 36 k-points, bands at 75 k-points): 27 s on 16 vCPUs (Intel Xeon).", "r²SCAN+rVV10 single point with band energies (11 atoms, 36 k-points, bands at 15 k-points): 22 s on 4 vCPUs (Intel Xeon).", "Together these used 20 vCPU-minutes."]}}